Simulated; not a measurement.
{"material": "amorphous SiO₂/largely crystalline HfO₂ with an oxide layer of 75% Dy and 25% Nb", "family": "dipole layers between amorphous silica and largely crystalline hafnia", "design": {"dopant": "Dy", "codopant": "Nb", "share": 25}, "added_cations_1e14_per_cm2": {"Dy": 5.44, "Nb": 1.81}, "method": "Learned potentials made this structure. NEP89 quenched the two films, and PET-MAD relaxed them, and then, with every mass set to 25 u, melted the middle of the stack at 5000 K, held it at 3200 K for 4.5 ps, cooled it to 1400 K in 9 ps and then to 100 K, and relaxed it. r²SCAN in our DFT code at 500 eV (PAW, Γ point, dipole correction) then relaxed it for up to 12 steps, towards 0.12 eV/Å. Atoms tagged 0 stayed where the potentials put them, and those tagged 2 moved as one body. The undoped stacks' and crystalline oxides' values were calculated beforehand in our DFT code, with the same PAW files. A threshold shift is the vacuum step of a blank, which is the same stack with a layer of HfO₂, less this stack's. The learned potential is poor for open 4f shells, so it melted Y in place of Dy, and only the DFT relaxation tells the two apart. There Dy is trivalent, with its 4f electrons held in the core, so their levels are left out of the gap.", "check_against_measurements": "This method missed its check: for six elements, differences between mean shifts were 0.32 V off, where 0.25 was allowed and predicting no change gives 0.44. That supports a large change's direction, and not its size. The other quantities are unchecked. Measured with Dy alone, in other stacks: about −0.25 V from a 1 nm cap, of which an unknown share reached the interface (Van Elshocht et al., Journal of Vacuum Science and Technology B 27, 209, 2009). No measured shift was compared for Nb.", "limits": "There is no silicon channel, gate metal or fixed charge, and the layer was put at the interface by hand. The potentials have no explicit long-range electrostatics. PET-MAD's energies favour large dipoles more than r²SCAN's do, so it probably exaggerates differences between layers. The slab's free faces can set its gap. The melt's height is fixed by an assumed volume for each oxide, which the added thickness mostly repeats.", "note": "This is one small glass. Its step scatters from glass to glass by 0.6 to 1.2 V, depending on the layer, so only the mean of many is a prediction. A state's shares are as our DFT code divides it among the atoms, and another division would give other shares.", "caution": "Some of these results are doubtful; see the notes after them.", "zero_of_the_shifts": "The blank only adds HfO₂ to HfO₂, which should shift nothing, yet its vacuum step lies 0.26 ± 0.05 V from that of the stack with no layer, for an unknown cause. So the zero of these shifts is unsure by about that much, and those from the blank were mostly more negative than the measured ones.", "threshold_shift_of_all_cells_V": {"mean": -0.32, "standard_error": 0.066, "cells": 128, "mean_from_the_stack_with_no_layer": -0.056}, "r2SCAN": {"vacuum_step_hafnia_less_silica_eV": -1.282, "slab_gap_eV": 3.267, "highest_filled_state_shares": {"Si": 0.0, "O": 0.96, "Hf": 0.04, "Dy": 0.0, "Nb": 0.0}, "lowest_empty_state_shares": {"Si": 0.0, "O": 0.36, "Hf": 0.07, "Dy": 0.03, "Nb": 0.54}, "threshold_shift_V": -1.023, "largest_force_left_eV_per_angstrom": 0.069, "dopants": {"Dy": {"effective_coordination_number": 5.77, "oxygen_bond_angstrom": 2.292, "share_of_its_oxygens_on_Si": 0.45, "share_of_its_oxygens_on_Hf": 0.61}, "Nb": {"effective_coordination_number": 4.54, "oxygen_bond_angstrom": 1.927, "share_of_its_oxygens_on_Si": 0.3, "share_of_its_oxygens_on_Hf": 0.4}}, "Si_O_Si_bridges": 42, "oxygens_on_one_Si": 13, "O_O_bonds": 0}, "structure_from_the_learned_potentials": {"cell_angstrom": [10.5, 10.5, 29.0], "elements": "Si O Si Si Si O O Si O O Si O O O O O Si O Si O O O O Si O Si Si O O O O Si O O O Si Si Si O O O Si Si Si Si O Si O O O O O O Si O O Si O O O O O O O O O Si O O Si O O Hf Hf O O O O Hf O Hf O O O O O O O Hf O O O O Hf Hf O O O Hf Hf O O Hf Hf O O O Hf O O O O O O O Hf Hf O Hf O O O O O O O O Hf O Hf O Hf Hf O O Hf O Hf O Hf O Hf Hf O Dy O O Dy Nb O Dy O O Dy O Dy Nb O Dy O O O O O O O", "tags": "0001010000011000011101010110001101000011101101101010110000110100111010112122212111221112112122221221222122112211222122111122111212112112212211111111111111111111111111", "positions_angstrom": [[4.517, 4.554, 6.088], [3.075, 4.313, 6.781], [4.161, 9.939, 6.105], [8.542, 0.509, 14.488], [8.043, 7.101, 6.17], [4.235, 0.657, 10.14], [4.951, 3.144, 5.431], [3.866, 0.668, 8.586], [1.1, 3.578, 8.448], [8.564, 9.489, 8.536], [5.426, 1.963, 6.448], [9.703, 0.036, 10.863], [9.066, 1.348, 13.062], [9.339, 2.092, 8.176], [1.422, 2.11, 6.34], [8.844, 5.83, 5.574], [1.598, 0.598, 6.921], [8.09, 9.638, 13.296], [4.283, 0.365, 11.722], [7.704, 8.82, 10.902], [9.036, 8.365, 6.232], [4.11, 5.115, 11.272], [6.899, 2.22, 7.014], [6.408, 6.498, 13.398], [2.257, 0.732, 8.4], [5.735, 4.933, 10.932], [9.042, 9.272, 10.063], [7.51, 6.721, 7.668], [4.508, 1.939, 7.802], [8.569, 0.456, 6.279], [10.282, 5.333, 16.082], [0.374, 7.164, 11.074], [5.689, 4.797, 7.194], [3.275, 5.125, 15.83], [2.621, 10.382, 5.885], [6.006, 6.187, 7.967], [9.541, 4.578, 6.289], [8.461, 1.982, 6.795], [6.751, 5.694, 12.046], [5.89, 5.798, 9.548], [10.245, 8.179, 9.998], [9.264, 9.726, 7.069], [2.615, 5.509, 11.702], [3.692, 6.002, 14.541], [1.624, 3.633, 6.895], [0.263, 7.773, 12.569], [10.302, 0.678, 12.212], [5.227, 0.574, 5.633], [6.258, 3.45, 11.207], [0.638, 4.596, 6.03], [1.489, 4.349, 11.736], [5.017, 7.252, 7.246], [9.988, 5.83, 10.996], [6.898, 9.277, 12.246], [9.304, 4.631, 7.923], [4.519, 5.859, 5.097], [5.155, 7.275, 5.62], [0.322, 10.137, 7.114], [6.109, 8.026, 12.942], [3.202, 9.784, 12.225], [6.736, 7.377, 5.236], [5.71, 3.035, 18.029], [4.384, 8.617, 5.198], [4.37, 9.854, 7.744], [1.967, 6.774, 10.874], [9.818, 3.372, 10.395], [10.337, 4.353, 11.599], [8.979, 3.137, 5.773], [3.851, 1.69, 12.638], [10.008, 3.449, 8.808], [5.843, 10.463, 12.02], [9.463, 4.076, 12.895], [3.592, 3.041, 22.383], [1.721, 2.025, 19.401], [8.835, 1.63, 21.898], [3.594, 1.669, 23.858], [1.844, 4.159, 22.081], [1.826, 0.132, 19.673], [0.093, 3.044, 22.378], [7.131, 3.005, 20.288], [5.53, 6.677, 19.791], [3.325, 1.758, 18.021], [5.34, 1.63, 21.897], [3.59, 6.928, 23.828], [5.612, 10.446, 16.685], [8.568, 9.316, 18.663], [6.991, 8.205, 20.259], [1.847, 9.416, 22.069], [5.346, 2.157, 19.803], [3.502, 2.978, 20.261], [7.092, 4.489, 23.902], [0.17, 3.253, 20.195], [3.589, 4.486, 23.903], [0.095, 8.299, 22.349], [5.34, 5.637, 23.467], [8.841, 4.156, 22.086], [3.128, 9.211, 17.537], [3.598, 9.725, 23.887], [8.845, 0.374, 23.475], [9.574, 0.046, 17.316], [5.34, 4.157, 22.091], [0.094, 4.489, 23.896], [7.095, 8.295, 22.354], [3.714, 0.386, 16.614], [0.091, 6.929, 23.821], [5.338, 6.884, 21.875], [1.92, 3.837, 18.038], [8.756, 4.136, 19.608], [5.349, 9.413, 22.072], [1.844, 6.888, 21.871], [1.012, 1.73, 12.003], [7.394, 5.738, 19.611], [7.089, 1.671, 23.859], [0.096, 9.726, 23.887], [0.094, 1.67, 23.848], [8.843, 7.448, 19.599], [3.596, 8.296, 22.351], [7.089, 6.929, 23.83], [6.595, 9.696, 18.411], [5.774, 5.514, 16.829], [5.491, 0.266, 19.55], [0.318, 1.537, 17.895], [8.836, 6.885, 21.872], [7.099, 9.726, 23.893], [4.098, 5.441, 18.873], [3.553, 7.892, 20.108], [0.154, 8.176, 20.225], [1.844, 5.637, 23.46], [1.782, 6.776, 18.049], [7.09, 3.043, 22.384], [0.365, 8.928, 17.628], [7.617, 5.312, 16.435], [8.842, 5.637, 23.462], [2.674, 6.077, 13.263], [10.077, 5.724, 19.399], [5.347, 0.375, 23.476], [1.848, 1.632, 21.896], [6.565, 2.026, 16.329], [8.844, 9.414, 22.07], [1.848, 0.375, 23.473], [5.69, 7.874, 18.165], [1.885, 8.802, 19.2], [3.926, 3.773, 17.304], [7.051, 1.191, 14.521], [2.142, 8.572, 13.675], [5.166, 5.658, 13.996], [8.924, 9.686, 15.503], [7.536, 3.138, 13.034], [2.186, 1.349, 13.532], [8.591, 3.89, 17.66], [0.159, 3.176, 16.371], [2.73, 0.008, 14.865], [7.305, 3.696, 15.256], [3.929, 7.129, 17.179], [9.406, 1.489, 15.608], [1.779, 5.308, 19.802], [0.213, 6.957, 16.935], [7.622, 6.476, 14.506], [9.275, 7.956, 14.15], [0.632, 7.732, 15.281], [7.699, 0.908, 17.644], [0.587, 10.29, 13.369], [1.68, 2.586, 14.739], [8.803, 6.991, 17.393], [4.574, 2.333, 15.881], [3.663, 7.552, 15.03]]}, "structure_after_r2SCAN": {"cell_angstrom": [10.5, 10.5, 29.0], "elements": "Si O Si Si Si O O Si O O Si O O O O O Si O Si O O O O Si O Si Si O O O O Si O O O Si Si Si O O O Si Si Si Si O Si O O O O O O Si O O Si O O O O O O O O O Si O O Si O O Hf Hf O O O O Hf O Hf O O O O O O O Hf O O O O Hf Hf O O O Hf Hf O O Hf Hf O O O Hf O O O O O O O Hf Hf O Hf O O O O O O O O Hf O Hf O Hf Hf O O Hf O Hf O Hf O Hf Hf O Dy O O Dy Nb O Dy O O Dy O Dy Nb O Dy O O O O O O O", "tags": "0001010000011000011101010110001101000011101101101010110000110100111010112122212111221112112122221221222122112211222122111122111212112112212211111111111111111111111111", "positions_angstrom": [[4.517, 4.554, 6.088], [3.075, 4.313, 6.781], [4.161, 9.939, 6.105], [8.527, 0.749, 14.379], [8.043, 7.101, 6.17], [4.258, 0.733, 10.117], [4.951, 3.144, 5.431], [3.866, 0.668, 8.586], [1.1, 3.578, 8.448], [8.564, 9.489, 8.536], [5.426, 1.963, 6.448], [9.73, 0.154, 10.763], [9.013, 1.501, 12.898], [9.339, 2.092, 8.176], [1.422, 2.11, 6.34], [8.844, 5.83, 5.574], [1.598, 0.598, 6.921], [8.03, 9.808, 13.282], [4.278, 0.507, 11.704], [7.718, 8.951, 10.898], [9.036, 8.365, 6.232], [4.102, 5.23, 11.266], [6.899, 2.22, 7.014], [6.384, 6.663, 13.312], [2.257, 0.732, 8.4], [5.712, 5.008, 10.923], [9.055, 9.355, 10.052], [7.51, 6.721, 7.668], [4.508, 1.939, 7.802], [8.569, 0.456, 6.279], [10.178, 5.701, 15.962], [0.366, 7.265, 11.059], [5.689, 4.797, 7.194], [3.188, 5.458, 15.742], [2.621, 10.382, 5.885], [6.006, 6.187, 7.967], [9.541, 4.578, 6.289], [8.461, 1.982, 6.795], [6.753, 5.762, 12.028], [5.876, 5.863, 9.544], [10.247, 8.266, 9.976], [9.264, 9.726, 7.069], [2.607, 5.655, 11.659], [3.676, 6.275, 14.446], [1.624, 3.633, 6.895], [0.234, 7.92, 12.535], [10.285, 0.845, 12.103], [5.227, 0.574, 5.633], [6.237, 3.53, 11.174], [0.638, 4.596, 6.03], [1.507, 4.47, 11.708], [5.017, 7.252, 7.246], [9.988, 5.926, 10.988], [6.876, 9.435, 12.206], [9.304, 4.631, 7.923], [4.519, 5.859, 5.097], [5.155, 7.275, 5.62], [0.322, 10.137, 7.114], [6.055, 8.159, 12.803], [3.201, 9.921, 12.173], [6.736, 7.377, 5.236], [5.657, 3.399, 17.866], [4.384, 8.617, 5.198], [4.37, 9.854, 7.744], [1.948, 6.889, 10.806], [9.806, 3.46, 10.396], [10.356, 4.454, 11.585], [8.979, 3.137, 5.773], [3.825, 1.849, 12.569], [10.008, 3.449, 8.808], [5.84, 10.635, 12.005], [9.512, 4.192, 12.905], [3.516, 3.538, 22.236], [1.633, 2.435, 19.27], [8.759, 2.127, 21.751], [3.518, 2.166, 23.711], [1.769, 4.656, 21.934], [1.728, 0.543, 19.505], [0.017, 3.541, 22.232], [7.05, 3.489, 20.138], [5.444, 7.139, 19.658], [3.258, 2.144, 17.93], [5.265, 2.127, 21.75], [3.514, 7.425, 23.682], [5.496, 10.838, 16.57], [8.497, 9.733, 18.535], [6.901, 8.674, 20.106], [1.771, 9.912, 21.922], [5.279, 2.604, 19.67], [3.419, 3.458, 20.102], [7.017, 4.986, 23.755], [0.115, 3.755, 20.052], [3.513, 4.983, 23.756], [0.02, 8.796, 22.202], [5.265, 6.134, 23.32], [8.765, 4.653, 21.94], [3.041, 9.591, 17.428], [3.522, 10.222, 23.74], [8.769, 0.871, 23.328], [9.533, 0.413, 17.189], [5.264, 4.654, 21.944], [0.019, 4.986, 23.749], [7.019, 8.792, 22.207], [3.602, 0.764, 16.513], [0.016, 7.426, 23.674], [5.262, 7.381, 21.728], [1.841, 4.222, 17.88], [8.688, 4.597, 19.469], [5.274, 9.91, 21.925], [1.769, 7.385, 21.724], [0.989, 1.897, 11.883], [7.347, 6.199, 19.489], [7.014, 2.168, 23.712], [0.021, 10.223, 23.74], [0.018, 2.167, 23.702], [8.77, 7.902, 19.465], [3.521, 8.793, 22.204], [7.014, 7.426, 23.683], [6.527, 10.107, 18.278], [5.701, 5.902, 16.712], [5.482, 0.724, 19.42], [0.249, 1.95, 17.753], [8.761, 7.382, 21.725], [7.023, 10.223, 23.746], [4.028, 5.87, 18.757], [3.524, 8.365, 19.985], [0.06, 8.645, 20.108], [1.768, 6.134, 23.313], [1.754, 7.174, 17.979], [7.014, 3.54, 22.237], [0.271, 9.26, 17.538], [7.538, 5.655, 16.332], [8.766, 6.134, 23.315], [2.646, 6.292, 13.188], [10.038, 6.206, 19.126], [5.272, 0.872, 23.329], [1.772, 2.129, 21.749], [6.444, 2.352, 16.18], [8.769, 9.911, 21.923], [1.772, 0.872, 23.326], [5.593, 8.305, 18.019], [1.816, 9.194, 19.099], [3.853, 4.143, 17.186], [7.054, 1.478, 14.42], [2.09, 8.796, 13.617], [5.132, 5.859, 13.923], [8.91, 9.972, 15.431], [7.535, 3.328, 12.973], [2.134, 1.589, 13.442], [8.534, 4.27, 17.555], [0.095, 3.527, 16.181], [2.654, 0.268, 14.777], [7.229, 4.003, 15.157], [3.842, 7.512, 17.053], [9.44, 1.773, 15.422], [1.738, 5.654, 19.644], [0.127, 7.268, 16.918], [7.593, 6.72, 14.413], [9.273, 8.171, 14.154], [0.642, 8.041, 15.27], [7.649, 1.274, 17.447], [0.55, 10.496, 13.291], [1.642, 2.862, 14.614], [8.686, 7.392, 17.208], [4.453, 2.699, 15.744], [3.684, 7.837, 14.886]]}, "notes_on_the_results": {"known_limit": "Where our DFT code holds a lanthanide's 4f shell in the core, it uses pslibrary's PAW files with an added f projector. That projector was set by agreement with VASP, so a repeat in VASP isn't wholly independent. "}, "run_times": ["melt and quench of 2 cells with the learned potential PET-MAD, 64 runs (166 atoms): 2,020 to 5,031 s each on 4 vCPUs (AMD EPYC, Intel Xeon).", "r²SCAN relaxation in our DFT code, 128 runs (166 atoms): 117 to 952 s each on 16 vCPUs (AMD EPYC, Intel Xeon).", "HSE06 single point in our DFT code, 4 runs (166 atoms): 514 to 1,185 s each on 16 vCPUs (AMD EPYC, Intel Xeon)."]}